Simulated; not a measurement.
{"formula": "Cs2TlBi2", "space_group": "C2/c", "property": "relaxed structure and formation energy", "method": {"name": "r²SCAN+rVV10", "program": "our DFT code"}, "notes": ["A learned potential took the relaxation's first steps, and DFT finished it. No distortion of lower symmetry was looked for, except any that an order of spins or orbitals brings, so the crystal may be unstable against one.", "The hull is built from a list of measured and predicted phases of these elements, in the same method. Most of those were relaxed by a learned potential and then loosely by DFT, which in a few left the potential's cell as it was.", "Without spin–orbit coupling, which lowers free atoms of Tl, Pb, Bi and Po, the cohesive energy is too high.", "The states at the Fermi level are averaged over about 0.1 eV.", "The formation energy is relative to bcc Cs, hcp Tl and rhombohedral Bi.", "Our list of phases has no other structure of this formula, so none was compared."], "values": {"formation_energy_eV_per_atom": -0.401, "energy_above_hull_meV_per_atom": 51, "cohesive_energy_eV_per_atom": 2.2, "band_gap_eV": 0.0, "states_at_fermi_level_per_eV_per_atom": 0.22, "unenhanced_sommerfeld_coefficient_mJ_per_K2_per_mol_of_atoms": 0.51, "density_g_per_cm3": 6.59, "volume_Å3_per_atom": 44.79, "magnetic_order": "none", "formation_energy_with_spin_orbit_eV_per_atom": -0.441, "band_gap_with_spin_orbit_eV": 0.0, "states_at_fermi_level_with_spin_orbit_per_eV_per_atom": 0.22, "dimensions_of_bonding": 3, "is_polar": false, "nearest_neighbours_Å": {"Tl–Bi": 3.14, "Cs–Bi": 3.89}, "neighbours": {"Cs": "6 Bi at 3.89 to 4.22 Å, 3 Tl (1 at 4.00, 1 at 4.31 and 1 at 4.46 Å) and 3 Cs (1 at 4.14, 1 at 4.64 and 1 at 4.69 Å)", "Tl": "4 Bi (2 at 3.14 and 2 at 3.15 Å) and 6 Cs (2 at 4.00, 2 at 4.31 and 2 at 4.46 Å)", "Bi": "2 Tl at 3.14 and 3.15 Å, 1 Bi at 3.24 Å and 6 Cs at 3.89 to 4.22 Å [1 more Bi at 4.11 Å]"}, "lowest_mixture_of_other_formulas": [{"formula": "CsTlBi", "space_group": "P4/nmm", "share_of_atoms": 0.6, "formation_energy_eV_per_atom": -0.392, "structure_is_from": "Alexandria"}, {"formula": "CsBi", "space_group": "P2_1/c", "share_of_atoms": 0.4, "formation_energy_eV_per_atom": -0.541, "structure_is_from": "the Materials Project"}], "energy_above_that_mixture_meV_per_atom": 51}, "structure": {"cell": {"a": 12.366, "b": 7.837, "c": 9.386, "beta": 99.98}, "sites": [["Cs", "8f", 0.1516, 0.1374, 0.1306], ["Tl", "4e", 0, 0.551, 0.25], ["Bi", "8f", 0.1349, 0.3442, 0.509]], "relaxed_in": "r²SCAN+rVV10", "before_relaxation": {"source": "a calculated one from the Alexandria database", "space_group": "C2/c", "cell": {"a": 12.384, "b": 8.004, "c": 9.771, "beta": 99.57}, "sites": [["Cs", "8f", 0.1517, 0.1334, 0.1376], ["Tl", "4e", 0, 0.5489, 0.25], ["Bi", "8f", 0.1352, 0.3417, 0.5075]]}}, "notes_on_the_results": {"notes": ["The values with spin–orbit coupling rest on a further run, with no atom moved. All the others leave it out. In our tests on six compounds, our DFT code and VASP differed by 0.01 eV per atom on average in the coupling's effect on the formation energy. The coupling's change in the states at the Fermi level is only rough, above all near a band's edge, since its tetrahedra aren't corrected for the bands' curvature.", "The relaxed crystal is itself among the listed phases, one from Alexandria.", "No moments survive from a start with parallel spins.", "Its electrons could fill whole bands, but these overlap the next by at least 0.71 eV."], "on_the_method": {"known_error": "On compounds with a large volume per atom in our tests, it missed measured formation enthalpies by 0.06 eV per atom and volumes by 1.7% on average. Its competing phases and elements may have used any of our builds. Put on one zero, their energies agreed within 0.13 meV per atom in nine of ten, but about one magnetic run in fifty ended in another state."}}, "run_times": {"relaxation_and_ground_state": ["The learned potential PET-MAD, first guess at the structure, which DFT may not use (10 atoms): 15 s on 4 vCPUs (Intel Xeon).", "Our DFT code, r²SCAN+rVV10 single point, 2 runs (10 atoms): 18 s (72 k-points, light settings) and 22 s (18 k-points, spin-polarised) on 4 vCPUs (Intel Xeon).", "Our DFT code, r²SCAN+rVV10 single point (10 atoms, 72 k-points, spin-polarised, light settings): 10 s on 16 vCPUs (Intel Xeon).", "Our DFT code, r²SCAN+rVV10 relaxation, 2 runs (10 atoms): 27 s (84 k-points, 8 steps) and 31 s (192 k-points, 4 steps) on 16 vCPUs (Intel Xeon).", "Our DFT code, r²SCAN+rVV10 single point with band energies (10 atoms, 128 k-points, bands at 168 k-points): 14 s on 16 vCPUs (Intel Xeon).", "Our DFT code, r²SCAN+rVV10 single point with density of states (10 atoms, 48 k-points, 384-point k-mesh for the density of states): 13 s on 16 vCPUs (Intel Xeon).", "Our DFT code, r²SCAN+rVV10+SOC single point with density of states (10 atoms, 48 k-points, 384-point k-mesh for the density of states): 72 s on 16 vCPUs (Intel Xeon).", "Together these used 48 vCPU-minutes."]}}